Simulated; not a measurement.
{"formula": "In7AlAs8", "space_group": "F-43m", "property": "point defect", "of": {"defect": "interstitial H"}, "method": {"name": "HSE06 supercell at one k-point, with the atoms held where r²SCAN+rVV10 left them after a search in PBEsol, and corrected for its size", "program": "VASP 6.6.1, with our DFT code for the band gap and the permittivities, and pydefect 0.10.1 for the correction", "known_error": "Hydrogen's levels were 0.09 eV from measured ones on average in eight semiconductors."}, "notes": ["Charges from +1 to −1 were calculated, in a supercell of 64 atoms whose images lie 12.1 Å apart. There, at one mean-value k-point, away from Γ, VASP relaxed 13 defect structures with PBEsol, and then, with r²SCAN+rVV10, the best at each charge that the defect held. A relaxation stops, often at its first step in the second functional, once it is predicted to gain under 4 meV more in the first or 8 meV in the second, and that gain is counted. One that runs out of steps may have up to 50 meV left. The size correction (after Kumagai and Oba) uses a static permittivity of 13.7, from our DFT code's perturbation theory with r²SCAN. That functional gives this crystal a direct gap of only 0.43 eV, so the permittivity is a rough one, from a coarse k-mesh that avoids the points of high symmetry.", "A shallow level's depth isn't the hybrid's own, since the model takes its mass and permittivity from the study in r²SCAN."], "caution": "Some of these results are doubtful; see the notes after them.", "structure": {"cell": {"a": 12.055}, "sites": [["In", "4a", 0, 0, 0], ["In", "24g", 0.0007, 0.25, 0.25], ["Al", "4b", 0.5, 0.5, 0.5], ["As", "16e", 0.3804, 0.3804, 0.3804], ["As", "16e", 0.875, 0.875, 0.875]], "relaxed_in": "r²SCAN+rVV10", "starting_structure": "an ordered model of a disordered alloy, made by putting other elements into a structure from the Materials Project or the Crystallography Open Database and relaxing it with the learned potential PET-OMat"}, "values": {"host_band_gap_eV": 0.69, "stable_charges": [1, 0], "transition_levels": [{"charges": "+1/0", "above_valence_band_eV": 0.69, "below_conduction_band_eV": 0.0, "kind": "shallow donor"}]}, "ground_state": {"method": "r²SCAN+rVV10", "program": "our DFT code", "energy_above_hull_meV_per_atom": 8, "magnetic_order": "none"}, "notes_on_the_results": {"notes": ["VASP then ran HSE06 on two of the defect's structures and on the perfect cell, with the atoms held. Those are the states that were stable in r²SCAN or might become so, and the hybrid hasn't tested any other charge. The valence-band top is the perfect cell's highest level, moved by r²SCAN's step from its k-point to the true top, and the gap of 0.7 eV is HSE06's by our DFT code.", "As the Fermi level rises through the gap, the defect's charge goes from +1 to 0. (+1/0) is shallow: no deeper state of its electron was found, and a hydrogen-like model with a calculated band mass of 0.059 free-electron masses binds it by under 0.01 eV. No negative state was found to be stable in the gap (though the crossing (+1/−1) lies only 0.13 eV inside the conduction band).", "Counting from the valence-band top, the study from r²SCAN+rVV10's energies, in the same gap, has (+1/−1) at 0.69 eV.", "At a charge of +1, it has 1 As at 1.54 Å.", "Only its likeliest places were calculated, so a lower one may have been missed. With so narrow a gap in r²SCAN the bands are far from parabolic, so the band mass is rough, and so is a shallow level's depth. Only the nearest neighbours are listed, so longer bonds may be left out.", "The remaining notes are on the crystal's structure and ground state.", "In r²SCAN+rVV10, a gap as narrow as this crystal's is often half the real one, or less."]}, "run_times": {"this_property": ["Our DFT code, r²SCAN single point, 2 runs (16 atoms): 6 s (3×3×3 k-mesh) and 12 s (5×5×5 k-mesh) on 4 vCPUs (AMD EPYC).", "Our DFT code, r²SCAN single point with band energies (16 atoms, 4×4×4 k-mesh, bands at 32 k-points): 15 s on 16 vCPUs (AMD EPYC).", "Our DFT code, r²SCAN single point with band energies, 2 runs (16 atoms, 4×4×4 k-mesh): 10 s (bands at 2 k-points) and 15 s (bands at 4 k-points) on 4 vCPUs (AMD EPYC).", "Our DFT code, HSE06 single point (16 atoms, 4×4×4 k-mesh): 91 s on 16 vCPUs (AMD EPYC).", "Our DFT code, r²SCAN DFPT permittivity and Born charges with their ground state (16 atoms, 3×3×3 k-mesh): 1.9 min on 16 vCPUs (AMD EPYC).", "Our DFT code, r²SCAN DFPT Γ-point phonons with their ground state (16 atoms, 3×3×3 k-mesh): 11 min on 16 vCPUs (AMD EPYC).", "pydefect, finite-size charge corrections, 15 runs: 2 to 3 s each on 4 vCPUs, summing to 39 s.", "Its runs, timed or not, include those on the perfect crystal, and the semilocal search for the defect's structures."]}}